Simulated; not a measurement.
{"formula": "Hg3Tl4S2", "space_group": "C2/m", "property": "relaxed structure and formation energy", "method": {"name": "r²SCAN+rVV10", "program": "our DFT code"}, "notes": ["The values with spin–orbit coupling rest on a further run, with no atom moved. All the others leave it out. In our tests on six compounds, our DFT code and VASP differed by 0.01 eV per atom on average in the coupling's effect on the formation energy.", "The hull is built from a list of measured and predicted phases of these elements, in the same method. Most of those were relaxed by a learned potential and then loosely by DFT, which in a few left the potential's cell as it was.", "Without spin–orbit coupling, which lowers free atoms of Tl, Pb, Bi and Po, the cohesive energy is too high.", "The states at the Fermi level are averaged over about 0.1 eV.", "A label such as Hg1 counts that element's sites, in the structure's order.", "The formation energy is relative to solid Hg, hcp Tl and orthorhombic S₈.", "Our list of phases has no other structure of this formula, so none was compared."], "values": {"formation_energy_eV_per_atom": -0.205, "energy_above_hull_meV_per_atom": 74, "cohesive_energy_eV_per_atom": 2.18, "band_gap_eV": 0.0, "states_at_fermi_level_per_eV_per_atom": 0.11, "unenhanced_sommerfeld_coefficient_mJ_per_K2_per_mol_of_atoms": 0.26, "density_g_per_cm3": 9.64, "volume_Å3_per_atom": 28.4, "magnetic_order": "none", "formation_energy_with_spin_orbit_eV_per_atom": -0.148, "band_gap_with_spin_orbit_eV": 0.0, "states_at_fermi_level_with_spin_orbit_per_eV_per_atom": 0.14, "dimensions_of_bonding": 3, "is_polar": false, "nearest_neighbours_Å": {"Tl–S": 2.87, "Hg–Hg": 3.05, "Hg–Tl": 3.06}, "neighbours": {"Hg1": "6 Tl (2 at 3.06 and 4 at 3.26 Å)", "Hg2": "2 Hg at 3.05 Å, 1 S at 3.22 Å and 5 Tl (1 at 3.31, 2 at 3.50 and 2 at 3.51 Å)", "Tl1": "2 S at 2.87 Å, 5 Hg (1 at 3.06, 2 at 3.50 and 2 at 3.51 Å) and 1 Tl at 3.58 Å", "Tl2": "3 S (2 at 2.87 and 1 at 3.02 Å) and 3 Hg (2 at 3.26 and 1 at 3.31 Å)", "S": "5 Tl (4 at 2.87 and 1 at 3.02 Å) and 1 Hg at 3.22 Å [STl₅Hg octahedron, uneven bonds, angles 70 to 112°]"}, "lowest_mixture_of_other_formulas": [{"formula": "Tl2S", "space_group": "P3", "share_of_atoms": 0.667, "formation_energy_eV_per_atom": -0.418, "structure_is_from": "the Materials Project"}, {"formula": "Hg", "share_of_atoms": 0.333}], "energy_above_that_mixture_meV_per_atom": 74}, "structure": {"cell": {"a": 13.319, "b": 4.075, "c": 9.539, "beta": 99.13}, "sites": [["Hg", "2a", 0, 0, 0], ["Hg", "4i", 0.3362, 0, 0.517], ["Tl", "4i", 0.0319, 0, 0.6895], ["Tl", "4i", 0.3211, 0, 0.8602], ["S", "4i", 0.3327, 0, 0.1791]], "relaxed_in": "r²SCAN+rVV10", "before_relaxation": {"source": "a calculated one from the Alexandria database", "space_group": "C2/m", "cell": {"a": 14.758, "b": 4.088, "c": 10.003, "beta": 102.11}, "sites": [["Hg", "2a", 0, 0, 0], ["Hg", "4i", 0.3397, 0, 0.5369], ["Tl", "4i", 0.0465, 0, 0.6947], ["Tl", "4i", 0.3146, 0, 0.873], ["S", "4i", 0.3313, 0, 0.1756]]}}, "notes_on_the_results": {"notes": ["DFT reaches this structure both by itself and after a learned potential has taken the relaxation's first steps. No distortion of lower symmetry was looked for, except any that an order of spins or orbitals brings, so the crystal may be unstable against one.", "Through its 2 S, Tl1 shares an edge with 1 Tl, and corners with 6 Tl (Tl–S–Tl 90 to 161°). Through its 3 S, Tl2 shares edges with 3 Tl, and corners with 6 Tl (Tl–S–Tl 90 to 161°). That count leaves out Hg.", "No lower state came from starting with parallel spins.", "It has no gap, as the valence and conduction bands overlap, by at least 0.69 eV.", "With spin–orbit coupling it has no gap, as the valence and conduction bands overlap by at least 0.75 eV. Without it there is none, as they overlap by at least 0.69 eV. The two overlaps come from different k-points, so a change in them needn't all be the coupling's."], "on_the_method": {"known_error": "On compounds with a large volume per atom in our tests, it missed measured formation enthalpies by 0.06 eV per atom and volumes by 1.7% on average. Its competing phases and elements may have used any of our builds. Put on one zero, their energies agreed within 0.13 meV per atom in nine of ten, but about one magnetic run in fifty ended in another state."}}, "run_times": {"relaxation_and_ground_state": ["The learned potential PET-MAD, first guess at the structure, which DFT may not use (9 atoms): 10 s on 4 vCPUs (Intel Xeon).", "Our DFT code, r²SCAN+rVV10 single point, 3 runs (9 atoms): from 12 s (144 k-points, light settings) to 21 s (36 k-points, spin-polarised) on 4 vCPUs (Intel Xeon), summing to 47 s.", "Our DFT code, r²SCAN+rVV10 single point, 3 runs (9 atoms): from 9 s (192 k-points) to 12 s (144 k-points, spin-polarised, light settings) on 16 vCPUs (Intel Xeon), summing to 32 s.", "Our DFT code, r²SCAN+rVV10 relaxation, 5 runs (9 atoms): from 11 s (162 k-points, 9 steps) to 67 s (150 k-points, 22 steps) on 16 vCPUs, summing to 3.1 min.", "Our DFT code, r²SCAN+rVV10 relaxation (9 atoms, 36 k-points, 6 steps): 19 s on 4 vCPUs (Intel Xeon).", "Our DFT code, r²SCAN+rVV10 single point with band energies, 3 runs (9 atoms, 180 k-points): from 5 s (bands at 25 k-points) to 23 s (bands at 277 k-points) on 16 vCPUs (Intel Xeon), summing to 38 s.", "Our DFT code, r²SCAN+rVV10 single point with density of states (9 atoms, 96 k-points, 768-point k-mesh for the density of states): 23 s on 16 vCPUs (Intel Xeon).", "Our DFT code, r²SCAN+rVV10+SOC single point with density of states (9 atoms, 96 k-points, 768-point k-mesh for the density of states): 40 s on 16 vCPUs (Intel Xeon).", "Our DFT code, r²SCAN+rVV10+SOC single point with band energies (9 atoms, 96 k-points, bands at 12 k-points): 16 s on 16 vCPUs (Intel Xeon).", "Together these used 94 vCPU-minutes."]}}